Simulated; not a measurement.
{"formula": "La3PdCu3", "space_group": "Imm2", "property": "plasma frequency and Fermi velocity", "method": {"name": "r²SCAN", "program": "The DFT code and BoltzTraP2 26.3.1", "known_error": "In our tests on 28 metals, its plasma frequencies missed the measured ones by 13% in the median and were mostly too high, most of all in the magnets Fe and FeSn, at 1.7 and 2.6 times the measured."}, "notes": ["BoltzTraP2 interpolated the bands from 2032 irreducible k-points. The sums over the Fermi surface are at 300 K, without spin–orbit coupling. The plasma frequency is Drude's, unscreened. All electrons are taken to have one mean free path λ, which isn't calculated. Correlations that make electrons heavier are left out.", "These are the figures of the magnetic order that is given, and can change much with that order."], "values": {"plasma_frequency_eV": 2.85, "rms_fermi_velocity_1e5_m_per_s": 3.21, "resistivity_times_mean_free_path_1e-16_ohm_m2": 21.4, "lowest_plasma_frequency_eV": 1.82, "highest_plasma_frequency_eV": 3.57, "resistivity_times_mean_free_path_along_best_axis_1e-16_ohm_m2": 15.4, "resistivity_times_mean_free_path_along_worst_axis_1e-16_ohm_m2": 43.5}, "structure": {"cell": {"a": 3.949, "b": 4.344, "c": 19.404}, "sites": [["La", "2a", 0, 0, 0], ["La", "2a", 0, 0, 0.365], ["La", "2b", 0, 0.5, 0.1802], ["Pd", "2b", 0, 0.5, 0.6173], ["Cu", "2a", 0, 0, 0.5422], ["Cu", "2a", 0, 0, 0.8135], ["Cu", "2b", 0, 0.5, 0.7488]], "relaxed_in": "r²SCAN", "starting_structure": "a calculated one from the Alexandria database"}, "ground_state": {"method": "r²SCAN", "program": "dft", "energy_above_hull_meV_per_atom": 39, "magnetic_order": "antiferromagnetic"}, "notes_on_the_results": {"notes": ["The plasma frequency is 3.57 eV along b, 2.87 along a and 1.82 along c, with a root mean square of 2.85. On their own k-mesh, these sums have 0.71 states per eV and atom at the Fermi level.", "The resistivity times λ is 15.4 × 10⁻¹⁶ Ω m² along b, 19.1 along a and 43.5 along c, with a harmonic mean of 21.4.", "The remaining notes are on the crystal's structure and ground state.", "Each spin is spread over several atoms or lies between them. The spin density's absolute value adds up to 0.81 μB per formula unit, and the moments within atomic spheres, without their signs, to 0.21. The state that counts as parallel spins has a net moment of 0.64 μB per formula unit, though part of that state's own spin density is opposed, so that its absolute value adds up to 0.83. DFT often gives a metal weak moments that the real one lacks, so this one's may not be real."]}, "run_times": {"this_property": ["r²SCAN single point with band energies, 2 runs (14 atoms, 280 k-points, spin-polarised): 5.0 min (bands at 55 k-points) and 8.6 min (bands at 136 k-points) on 4 vCPUs (Intel Xeon).", "r²SCAN single point with band energies, 14 runs (14 atoms, 280 k-points, spin-polarised): from 3.1 min (bands at 263 k-points) to 18 min (bands at 339 k-points) on 16 vCPUs (Intel Xeon), summing to 89 min.", "BoltzTraP2, band interpolation and Boltzmann transport, 5 runs (14 atoms, 22 bands): from 7 s (789 irreducible k-points) to 36 s (2,032 irreducible k-points) on 4 vCPUs, summing to 72 s.", "Together these used 25 vCPU-hours."]}}